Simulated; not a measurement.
{"formula": "CrSi", "space_group": "P2_13", "property": "electron–phonon coupling and superconductivity", "method": {"name": "An attempt at harmonic phonons and their coupling to the electrons by linear response in r²SCAN, without spin–orbit coupling, and then at the isotropic Eliashberg equations, with an assumed μ* of 0.13, the conventional value (arXiv:cond-mat/9604124), which we take at the phonons' root mean square energy", "program": "dft", "known_error": "In our tests on 39 superconductors it gave 0.3 to 5.5 times the measured transition temperature, and typically 1.3 times, on 20 its λ was typically 1.5 times the value inferred from experiment, and a few metals that hardly superconduct, or don't, got transitions of up to 12 K."}, "notes": ["Spin fluctuations are left out, and if they are strong here they would lower the transition, or remove it.", "In our test, V and two compounds of Ni got three to five times their measured transitions, and other crystals that are rich in V, Cr or Ni may too.", "The remaining notes are on the crystal's structure and ground state.", "r²SCAN puts the magnetic metals Cr, Fe and Co too low in energy beside many of their compounds, so one that has been made can seem unstable, most of all where that element is among its competing phases.", "r²SCAN can give a metal moments that are too large, or that the real one lacks, and can choose the wrong order."], "caution": "Some of these results are doubtful; see the notes after them.", "structure": {"cell": {"a": 4.621}, "sites": [["Cr", "4a", 0.1114, 0.1114, 0.1114], ["Si", "4a", 0.4039, 0.4039, 0.4039]], "relaxed_in": "r²SCAN", "starting_structure": "a measured one from the Crystallography Open Database"}, "values": {"electron_phonon_coupling_lambda": null, "superconducting_temperature_K": null}, "ground_state": {"method": "r²SCAN", "program": "dft", "energy_above_hull_meV_per_atom": 70, "magnetic_order": "ferrimagnetic", "kind_of_order_is_decided_in_this_method": false}, "notes_on_the_results": {"notes": ["No value is given. The ground state has moments, which a run in PBEsol didn't keep, and this calculation is of the crystal without them.", "The run's numbers follow all the same. They may be far off.", "The DFT code relaxed the crystal again in r²SCAN, where its volume is 4.1% smaller. Linear response gave its harmonic phonons and their coupling to the electrons, on a mesh that stands for a supercell 14 Å wide. The electrons' smearing of 0.4 eV, with which the phonons were calculated, can hide a weak charge-density wave. For the sums over the Fermi surface, the phonons and their coupling were interpolated onto a much denser mesh.", "Coupling: λ = 0.88, with 0.92 states per eV per atom at r²SCAN's Fermi level. The phonons that couple have a logarithmic mean of 19.4 meV and a root mean square of 24.2 meV, so λ⟨ω²⟩ = 515 meV². That product goes inversely as the mass of the atoms that move, so it weighs light atoms most, and compares the strength of scattering only between crystals of like masses. The highest phonon is 60.5 meV.", "Phonons under 17.7 meV give half of λ. By wavevector, the 38% of the zone that couples most strongly gives half. The three lowest of the 24 branches give 51%. By the atoms that move, Cr gives 0.56 and Si gives 0.32.", "Transition: the isotropic Eliashberg equations give 10.0 K with an assumed repulsion of μ* = 0.13 at the phonons' root mean square energy, 12.4 K with 0.10 and 7.8 K with 0.16. McMillan's formula gives 10.5 K, and Allen and Dynes's 11.0 K.", "The anisotropic equations, which let the gap vary over the Fermi surface as it can in a clean crystal, and follow the density of states away from the Fermi level, give 10.1 K. At a quarter of that temperature, the middle 90% of the states at the Fermi level have gaps of 1.42 to 1.72 meV, a spread of 18% of their mean.", "The coupling makes the electrons 1 + λ = 1.88 times as heavy, and with that their heat capacity over the temperature is γ = 8.18 mJ/(mol K²) per formula unit. The bands alone give a plasma energy of E = 3.2 eV and a Fermi speed of v = 0.22 × 10⁶ m/s, in the mean over directions. Without defects, the London penetration depth is then ħc√(1 + λ)/E = 85 nm. Mitrović's fit gives a superconducting gap of Δ = 1.61 meV for the isotropic transition, and so a coherence length of ħv/(πΔ(1 + λ)) = 15.5 nm.", "With an eighth of the points on the mesh for the Fermi surface, λ comes out 5% higher, and the transition 1.1 K higher. That is usually mostly the coarser mesh's own error, and no error bar. The full mesh's density of states is within 3% of the converged one. The phonons' own mesh wasn't refined. The phonons were calculated directly at none of the wavevectors that would double the primitive cell, so an instability there could be missed.", "The remaining notes are on the crystal's structure and ground state.", "The magnetic order is undecided, since the lowest states are too close to rank with confidence.", "In its magnetic order, a distortion strains the crystal by up to 0.7% and shifts atoms by up to 0.05 Å, which is averaged out in the structure that is given."]}, "run_times": {"this_property": ["r²SCAN single point, 2 runs (8 atoms): 5 s (5×5×5 k-mesh) and 11 s (1,024 k-points) on 4 vCPUs (AMD EPYC).", "r²SCAN relaxation (8 atoms, 432 k-points, 6 steps): 15 s on 4 vCPUs (AMD EPYC).", "r²SCAN DFPT electron–phonon coupling with its ground state, Boltzmann resistivity and Eliashberg equations (8 atoms, 6×6×6 k-mesh, 3×3×3 q-mesh, 18×18×18 fine k- and q-mesh): 69 min on 16 vCPUs (AMD EPYC).", "Together these used 18 vCPU-hours."]}}